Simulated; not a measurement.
{"formula": "Ir2CrGe", "space_group": "I4/mmm", "property": "orbital make-up of the electronic states", "method": {"name": "r²SCAN, with Löwdin's projections of the states", "program": "our DFT code", "known_error": "In our tests on 61 crystals, our DFT code and VASP agreed within 0.05 eV on a centre and 1 point on a share nine times in ten, but another choice of orbitals often changes a share by 10 to 60% of itself, and typically moves a centre by 0.1 eV, or by 0.3 for an early metal's d and 0.7 for a metal's p."}, "notes": ["Our DFT code projects the states on free atoms' orbitals, made orthogonal by Löwdin's method, and our own script averages over energy, so counts and shares are approximate.", "A shell's centre is the mean energy of the middle 80% of its filled states, over all its element's atoms, and its marks are the means around their 10% and 90% points. Its count includes its share of the bonds, so a formally empty shell has one too.", "Energies are from the Fermi level, and states are counted down to −12 eV, or −17 for Cr 3d, Ge 4s and Ge 4p. A shell may have gaps between its marks, so its centre is a mean and needn't be a level. Weight in a distant band can pull a mark far out, and the centre too.", "Densities of states are of both spins, and are converged to about 5%, except beside narrow peaks and in dips. Those at the Fermi level are averaged over about 0.1 eV, so beside a steep edge they take in its tail.", "The rest of the states lies in shells that aren't named, such as most elements' outer s, or in no orbital, as between the atoms. Most metals' empty p shells aren't projected on, so their neighbours' counts and shares take in part of that weight.", "These states are calculated without spin–orbit coupling, which would split Ir 5d.", "The remaining notes are on the crystal's structure and ground state.", "r²SCAN puts the magnetic metals Cr, Fe and Co too low in energy beside many of their compounds, so one that has been made can seem unstable, most of all where that element is among its competing phases.", "r²SCAN can give a metal moments that are too large, or that the real one lacks, and can choose the wrong order."], "structure": {"cell": {"a": 3.943, "c": 7.12}, "sites": [["Ir", "4d", 0, 0.5, 0.25], ["Cr", "2a", 0, 0, 0], ["Ge", "2b", 0, 0, 0.5]], "relaxed_in": "r²SCAN", "starting_structure": "a calculated one from the Alexandria database"}, "values": {"filled_shells": {"Ir 5d": {"electrons_per_atom": 8.1, "centre_eV": -3.52, "lower_mark_eV": -6.2, "upper_mark_eV": -1.2}, "Cr 3d": {"electrons_per_atom": 5.0, "centre_eV": -2.55, "lower_mark_eV": -5.7, "upper_mark_eV": -0.9}, "Ge 4s": {"electrons_per_atom": 1.4, "centre_eV": -10.26, "lower_mark_eV": -11.8, "upper_mark_eV": -3.3}, "Ge 4p": {"electrons_per_atom": 2.9, "centre_eV": -5.31, "lower_mark_eV": -7.6, "upper_mark_eV": -1.7}}, "states_at_the_fermi_level_per_eV_per_atom": 0.28, "mean_states_per_eV_per_atom_in_ranges_from_the_fermi_level": {"−1.5 to 0 eV": 0.68, "−0.3 to 0 eV": 0.24, "0 to 0.3 eV": 0.27, "0 to 1.5 eV": 0.53}, "shares_at_the_fermi_level_percent": {"Ir 5d": 47, "Cr 3d": 40, "Ge 4p": 7, "Ge 4s": 1, "the rest": 5}, "states_at_the_fermi_level_per_eV_per_atom_of_its_element": {"Ir 5d": 0.27, "Cr 3d": 0.45, "Ge 4s": 0.006, "Ge 4p": 0.082}}, "ground_state": {"method": "r²SCAN", "program": "our DFT code", "energy_above_hull_meV_per_atom": 12, "magnetic_order": "antiferromagnetic"}, "notes_on_the_results": {"notes": ["Within 1.5 eV of the Fermi level the density of states, per eV and atom and averaged over about 0.1 eV, is highest (1.14) at −1.10 eV. Within 1.5 eV of the Fermi level it is lowest (0.23) at −0.15 eV."]}, "run_times": {"this_property": ["Our DFT code, r²SCAN single point with density of states (8 atoms, 405 k-points, 2,601-point k-mesh for the density of states, spin-polarised): 15 s on 16 vCPUs (AMD EPYC)."]}}